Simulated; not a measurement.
{"formula": "Ba7SnBi2O2", "space_group": "I4/mmm", "property": "surface energy and work function", "of": {"face": "(0 0 1)", "termination": "Ba, with Bi at 0.56 Å beneath it as cut"}, "method": {"name": "r²SCAN+rVV10 on a slab", "program": "dft", "known_error": "In our r²SCAN tests, work functions were 0.2 eV too low on average and up to 0.7 (37 faces of 16 crystals), and five elements' mean surface energies within 21% of measurement; compounds' are untested."}, "notes": ["The surface stress is rough: in our test on one face of a metal, it went from 0.8 to 1.9 N/m with the mesh and the thickness.", "The cut breaks 7.0 Ba–Bi (3.55 Å) bonds per nm², for the two new faces together.", "The slab is bare and stoichiometric. A learned potential (PET-OMat) chose its cut and starting positions, from which r²SCAN+rVV10 relaxed it. A reconstruction may have been missed, and no other thickness was tried.", "The values leave out spin–orbit coupling.", "The remaining notes are on the crystal's structure and ground state.", "Without spin–orbit coupling, the gap in r²SCAN+rVV10 of a compound of Pb, Bi or Po can be far wider than the real one, as it is in PbTe and Bi₂Te₃."], "structure": {"cell": {"a": 5.357, "c": 29.175}, "sites": [["Ba", "2a", 0, 0, 0], ["Ba", "4e", 0, 0, 0.1987], ["Ba", "8g", 0, 0.5, 0.0937], ["Sn", "2b", 0, 0, 0.5], ["Bi", "4e", 0, 0, 0.3204], ["O", "4e", 0, 0, 0.0955]], "relaxed_in": "r²SCAN+rVV10", "starting_structure": "a calculated one from the Alexandria database", "slab": {"atoms": 12, "thickness_A": 14.6, "surface_cell": {"a": 5.36, "b": 5.36, "gamma": 90.0}}}, "values": {"surface_energy_J_per_m2": 0.43, "work_function_eV": 2.49, "tensile_surface_stress_averaged_over_directions_N_per_m": 0.4, "outer_atoms_move_out_from_slab_middle_A": {"Ba": -0.14}}, "ground_state": {"method": "r²SCAN+rVV10", "program": "dft", "energy_above_hull_meV_per_atom": 6, "magnetic_order": "none"}, "notes_on_the_results": {"notes": ["The slab has a gap of 0.10 eV, at whose middle the Fermi level is taken."]}, "run_times": {"this_property": ["The learned potential PET-OMat, first guess at the structure, which DFT may not use (12 atoms): 10 s on 4 vCPUs (AMD EPYC).", "The learned potential PET-OMat, screening and relaxations of candidate slabs, 3 runs (at most 112 atoms): from 94 s (1 face) to 5.5 min (14 faces) on 16 vCPUs, summing to 9.5 min.", "r²SCAN+rVV10 relaxation in a fixed cell, 6 runs (cell with vacuum): from 8 s (12 atoms, 49 k-points, 5 steps) to 3.6 min (72 atoms, 12 k-points, 8 steps) on 16 vCPUs (AMD EPYC), summing to 12 min.", "r²SCAN+rVV10 single point, 12 runs: from 9 s (12 atoms, 121 k-points, cell with vacuum) to 3.3 min (72 atoms, 24 k-points, cell with vacuum) on 16 vCPUs (AMD EPYC), summing to 16 min.", "r²SCAN+rVV10 single point with band energies, 2 runs (cell with vacuum): 21 s (12 atoms, 121 k-points, bands at 17 k-points) and 7.0 min (48 atoms, 24 k-points, bands at 14 k-points) on 16 vCPUs (Intel Xeon).", "Together these used 12 vCPU-hours.", "These runs were for 6 cuts of its faces together."]}}